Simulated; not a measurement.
{"formula": "CaEu(OH)2Cl2", "space_group": "P3m1", "property": "band gap", "method": {"name": "HSE06, without phonons or spin–orbit coupling", "program": "our DFT code", "known_error": "In our tests on three rock-salt chalcogenides of divalent europium, HSE06's gap was 1 to 1.5 eV narrower than the measured one, and we have no test on its other compounds."}, "notes": ["The least direct gap is taken within one spin.", "With divalent europium this gap depends on the code: VASP's is usually about 0.3 eV narrower than our DFT code's.", "HSE06 with spin–orbit coupling isn't set up here for magnets.", "The remaining notes are on the crystal's structure and ground state.", "r²SCAN can make the volume of a compound of divalent Eu 5% too small.", "r²SCAN puts europium's filled 4f states too high, so the real gap may be much wider than r²SCAN's.", "r²SCAN can choose the wrong magnetic order, or give one to a crystal that really has none."], "caution": "The crystal's structure or ground state is in some doubt; see the notes after the results.", "values": {"band_gap_eV": 2.69, "gap_type": "indirect", "valence_top_at": "H", "conduction_bottom_at": "Γ", "least_direct_gap_eV": 2.84, "least_direct_gap_at": "Γ", "band_gap_with_spin_orbit_eV": null}, "structure": {"cell": {"a": 3.987, "c": 9.823}, "sites": [["Ca", "1a", 0, 0, 0], ["Eu", "1b", "1/3", "2/3", 0.5002], ["O", "1c", "2/3", "1/3", 0.4258], ["O", "1c", "2/3", "1/3", 0.9407], ["H", "1c", "2/3", "1/3", 0.3274], ["H", "1c", "2/3", "1/3", 0.8423], ["Cl", "1a", 0, 0, 0.695], ["Cl", "1b", "1/3", "2/3", 0.1814]], "relaxed_in": "r²SCAN", "starting_structure": "a calculated one from the Open Quantum Materials Database"}, "ground_state": {"method": "r²SCAN", "program": "our DFT code", "energy_above_hull_meV_per_atom": 9, "band_gap_eV": 0.9, "magnetic_order": "ferromagnetic", "kind_of_order_is_decided_in_this_method": false}, "notes_on_the_results": {"notes": ["Both edges belong to the majority spin.", "The remaining notes are on the crystal's structure and ground state.", "The magnetic order is undecided, since the lowest states are too close to rank with confidence.", "The gap depends on the order: in r²SCAN and on the same k-points, another state, with opposed spins and no net moment, has a gap that is 0.07 eV wider."]}, "run_times": {"this_property": ["Our DFT code, HSE06 single point with band energies (8 atoms, 81 k-points, bands at 4 k-points, spin-polarised): 17 s on 16 vCPUs (AMD EPYC)."]}}